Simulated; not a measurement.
{"formula": "Na2BeSnF6", "space_group": "P1", "property": "spin–orbit splittings at the band edges", "method": {"name": "r²SCAN with spin–orbit coupling", "program": "dft", "known_error": "In our tests on 11 semiconductors with no atom heavier than tellurium, r²SCAN's split-off energies were typically 5% under the measured ones (in Carrier and Wei, arXiv:cond-mat/0403409), while its gaps are usually too narrow, and its spin splittings have had only one test against measurement (Sakano et al., arXiv:1205.3005)."}, "notes": ["The bands, and so the gap, were made self-consistent with spin–orbit coupling, with no atom moved.", "Coordinates of k are in the reciprocal axes of the conventional cell.", "The remaining notes are on the crystal's structure and ground state.", "The gap of a halide in r²SCAN is typically 25 to 35% too narrow, by our tests."], "values": {"r²SCAN_gap_without_the_coupling_eV": 4.88, "r²SCAN_gap_with_the_coupling_eV": 4.85, "valence_top_at": "zone-boundary point k = (0.5, 0.5, −0.5)", "conduction_bottom_at": "zone-boundary point k = (0, 0.5, 0)", "valence_spin_splitting_meV": 0, "valence_spin_splitting_coefficient_α_eV_Å": "under 0.05", "conduction_spin_splitting_meV": 0, "conduction_spin_splitting_coefficient_α_eV_Å": 0.15}, "structure": {"cell": {"a": 5.002, "b": 5.952, "c": 5.976, "alpha": 111.74, "beta": 112.7, "gamma": 102.18}, "sites": [["Na", "1a", 0, 0, 0], ["Na", "1a", 0.1722, 0.6499, 0.4528], ["Be", "1a", 0.6286, 0.9771, 0.2439], ["Sn", "1a", 0.4973, 0.3481, 0.8115], ["F", "1a", 0.379, 0.8885, 0.9385], ["F", "1a", 0.4547, 1.0014, 0.4131], ["F", "1a", 0.6195, 0.584, 0.6573], ["F", "1a", 0.765, 0.7591, 0.2305], ["F", "1a", 0.9118, 0.232, 0.3588], ["F", "1a", 0.9569, 0.3721, 0.981]], "relaxed_in": "r²SCAN", "starting_structure": "a calculated one from the Alexandria database"}, "ground_state": {"method": "r²SCAN", "program": "dft", "energy_above_hull_meV_per_atom": 49, "magnetic_order": "none"}, "notes_on_the_results": {"notes": ["Without the coupling, neither edge is a threefold level that lies clear of the other bands, so no split-off energy is given.", "Spins at the valence edge: the band's two branches lie within 1 meV of each other. Near the zone-boundary point k = (0.5, 0.5, −0.5) they have no splitting that is linear in k, or one with a coefficient under 0.05 eV Å. The fit gives about 0.032, which is too small to be resolved here.", "Spins at the conduction edge: the band's two branches lie within 1 meV of each other. Near the zone-boundary point k = (0, 0.5, 0) they part by 2αk, with a linear coefficient α of 0.15 eV Å roughly along [2 3 1] and next to nothing across it. The spins keep mostly to one axis, roughly along [3 0 2]. Their component along it makes up 98% of their squared length, with each direction of k weighted by its splitting squared. Rashba's pattern makes up 52% of the spins' squared length, with the same weights."]}, "run_times": {"this_property": ["r²SCAN+SOC single point with band energies (10 atoms, 80 k-points, with a search for the band edges over many further k-points): 19 s on 16 vCPUs (Intel Xeon)."]}}